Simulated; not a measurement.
{"formula": "NaGa2I3", "space_group": "I4/mmm", "property": "spin–orbit splittings at the band edges", "method": {"name": "r²SCAN with spin–orbit coupling", "program": "dft", "known_error": "In our tests on 11 semiconductors with no atom heavier than tellurium, r²SCAN's split-off energies were typically 5% under the measured ones (in Carrier and Wei, arXiv:cond-mat/0403409), while its gaps are usually too narrow, and its spin splittings have had only one test against measurement (Sakano et al., arXiv:1205.3005)."}, "notes": ["The bands, and so the gap, were made self-consistent with spin–orbit coupling, with no atom moved.", "The crystal has an inversion, which with time reversal keeps every level twofold, so no band's spins are split.", "Coordinates of k are in the reciprocal axes of the conventional cell.", "The remaining notes are on the crystal's structure and ground state.", "The gap of a halide in r²SCAN+rVV10 is typically 25 to 35% too narrow, by our tests."], "structure": {"cell": {"a": 4.578, "c": 19.449}, "sites": [["Na", "2a", 0, 0, 0], ["Ga", "4e", 0, 0, 0.3342], ["I", "2b", 0, 0, 0.5], ["I", "4e", 0, 0, 0.1634]], "relaxed_in": "r²SCAN+rVV10", "starting_structure": "a calculated one from the Alexandria database"}, "values": {"r²SCAN_gap_without_the_coupling_eV": 1.91, "r²SCAN_gap_with_the_coupling_eV": 1.86, "valence_top_at": "near k = (0.46, 0, 0.96)", "conduction_bottom_at": "zone-boundary point k = (0.5, 0, 0.5)", "valence_spin_splitting_meV": 0, "valence_spin_splitting_coefficient_α_eV_Å": 0, "conduction_spin_splitting_meV": 0, "conduction_spin_splitting_coefficient_α_eV_Å": 0}, "ground_state": {"method": "r²SCAN+rVV10", "program": "dft", "energy_above_hull_meV_per_atom": 96, "magnetic_order": "none"}, "notes_on_the_results": {"notes": ["Without the coupling, neither edge is a threefold level that lies clear of the other bands, so no split-off energy is given."]}, "run_times": {"this_property": ["r²SCAN single point, 2 runs (6 atoms): 7 s (75 k-points) and 11 s (243 k-points) on 4 vCPUs (Intel Xeon).", "r²SCAN single point with band energies, 4 runs (6 atoms, 75 k-points): from 6 s (bands at 11 k-points) to 13 s (bands at 50 k-points) on 4 vCPUs (Intel Xeon), summing to 35 s.", "r²SCAN+SOC single point with band energies (6 atoms, 75 k-points, with a search for the band edges over many further k-points): 6 s on 16 vCPUs (Intel Xeon).", "Together these used 5.1 vCPU-minutes."]}}